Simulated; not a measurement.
{"material": "amorphous B₅₀Si₃₆Al₈Ca₆ oxide", "nominal_atomic_percent": {"Al": 3.02, "B": 18.87, "Ca": 2.26, "O": 62.26, "Si": 13.58}, "how_its_cells_were_made": "The learned potential PET-MAD-S 1.6 cooled 6 melts of about 101 atoms (starting temperature 3900 to 4500 K) at 110 to 120 K/ps, with its pressure corrected to DFT's, to 45% of their starting temperature, and then to 300 K in a few ps. VASP, in r²SCAN+rVV10 without spin, then relaxed each glass's atoms and volume at 0 K. Springs kept the hot anions from pairing. So fast a quench leaves more disorder than a real glass has, and the composition may really crystallise or unmix.", "cell": "Number 5 of 6. One cell's values scatter about the glass's.", "atoms_in_the_cell": {"Al": 3, "B": 19, "Ca": 2, "O": 63, "Si": 14}, "structure": {"method": "A learned potential's quench, last relaxed in r²SCAN+rVV10 by our DFT code.", "cubic_cell_side_angstrom": 11.066, "positions_angstrom": {"Al": [[1.26, 9.9, 4.13], [3.17, 7.6, 2.59], [7.26, 6.45, 3.23]], "B": [[7.21, 8.87, 2.88], [0.96, 8.87, 6.65], [10.64, 10.95, 3.23], [9.74, 0.14, 8.4], [9.73, 7.06, 10.48], [4.15, 3.8, 7.37], [5.92, 9.64, 5.98], [2.9, 2.3, 5.79], [5.75, 5.84, 7.47], [9.97, 5.36, 5.55], [4.55, 8.24, 4.72], [8.79, 0.16, 1.51], [1.94, 5.24, 2.01], [2.72, 6.63, 0.11], [5.82, 10.85, 2.54], [1.02, 6.5, 6.42], [7.6, 10.87, 7.04], [0.04, 3.74, 1.59], [7.61, 6.03, 5.99]], "Ca": [[4.36, 5.33, 4.63], [9.09, 8.86, 5.49]], "O": [[8.8, 5.77, 2.82], [0.18, 5.52, 6.02], [7.15, 10.24, 5.86], [1.57, 9.63, 10.0], [0.07, 3.58, 0.23], [4.13, 10.25, 10.05], [9.75, 3.75, 8.94], [3.25, 7.62, 0.85], [5.14, 10.44, 1.43], [4.68, 7.57, 3.56], [7.13, 8.14, 1.7], [6.93, 10.19, 3.0], [0.85, 0.34, 3.32], [10.85, 7.79, 10.19], [5.18, 4.78, 6.87], [0.38, 8.79, 7.84], [0.9, 7.78, 5.83], [3.34, 3.56, 6.1], [7.08, 6.15, 7.25], [5.64, 9.1, 7.19], [9.66, 4.29, 4.8], [8.51, 7.68, 10.61], [3.64, 1.5, 4.96], [9.65, 0.46, 2.51], [7.59, 8.11, 3.93], [2.36, 8.81, 3.5], [7.64, 2.97, 10.24], [9.0, 6.32, 5.92], [8.86, 10.52, 7.34], [1.72, 1.78, 6.26], [5.03, 3.36, 3.61], [10.48, 9.75, 4.0], [6.71, 0.62, 7.67], [9.97, 3.42, 2.25], [1.08, 4.24, 2.35], [2.5, 0.17, 8.15], [7.9, 1.11, 1.11], [4.99, 6.75, 8.18], [3.37, 4.31, 8.44], [6.84, 5.85, 4.91], [1.35, 10.1, 6.05], [10.94, 0.57, 7.66], [0.88, 4.92, 9.15], [6.2, 2.01, 5.53], [10.04, 10.23, 9.44], [5.1, 9.49, 4.9], [4.09, 7.54, 5.84], [5.86, 1.03, 10.57], [7.62, 3.44, 3.27], [7.57, 3.02, 7.61], [4.87, 2.59, 7.74], [6.62, 9.52, 10.52], [5.42, 0.87, 3.21], [2.02, 6.31, 7.3], [2.65, 5.91, 2.98], [9.05, 1.22, 8.98], [6.02, 5.43, 2.46], [9.82, 5.72, 10.62], [2.01, 5.59, 0.69], [3.19, 8.78, 8.07], [8.81, 9.96, 0.95], [2.82, 6.57, 9.8], [6.05, 3.02, 1.19]], "Si": [[0.13, 9.16, 9.43], [6.23, 3.84, 2.56], [2.31, 5.47, 8.71], [6.9, 2.03, 0.24], [10.69, 4.48, 10.03], [2.88, 9.99, 9.12], [7.79, 8.86, 0.34], [5.1, 1.9, 4.37], [4.42, 8.03, 7.4], [5.44, 10.58, 10.9], [6.29, 2.12, 7.16], [8.53, 2.71, 8.91], [9.04, 4.24, 3.28], [1.32, 0.48, 7.09]]}}, "density": {"method": "The volume that VASP's r²SCAN+rVV10 gave after the learned potential's quench.", "known_error": "It was 4% from the measured density (root mean square) in 45 oxide glasses and dense films.", "g_per_cm3": 2.17}, "thermal_conductivity": {"method": "Calculated by the harmonic theory of Allen and Feldman, in r²SCAN+rVV10 without spin, by our plane-wave PAW DFT code. That relaxed the cell's atoms again at its volume, to 0.003 eV/Å, and found its force constants by perturbation theory, at 500 eV and Γ. They were interpolated to 4×4×4 wavevectors, with the long-ranged forces of the Born charges. A mode's diffusivity sums its couplings to the others by the heat flux, and we gave that sum's delta function a Gaussian's standard deviation of 1.7 meV, which is four spacings of the lower half of the modes. The modes have Bose–Einstein statistics, and the structure is frozen at every temperature. Anharmonicity, the long free paths of sound waves, any electrons' heat and a film's interfaces are left out.", "known_error": "It usually reads low, and it failed its check on films. For about 55 bulk oxide glasses at room temperature, it gave a median 0.8 of the measured value, and 0.65 to 1.1 for eight in ten. About a quarter of those were measured as diffusivities, which we multiplied by our own heat capacities. For 19 oxide and nitride films the median was 0.8 too, but that range was 0.5 to 1.6, and it predicted the changes between one laboratory's films no better than assuming none. In–Zn and In–Ga–Zn oxides read 0.45 to 0.75, and no oxide of Hf or Zr could be checked. Other temperatures are nearly unchecked, and the cold values can be much lower still, as Si₃N₄'s was at 100 K.", "at_300_k_w_per_m_k": 0.716, "along_x_y_and_z_at_300_k_w_per_m_k": [0.768, 0.675, 0.706], "by_temperature_w_per_m_k": {"100 K": 0.359, "150 K": 0.49, "200 K": 0.587, "250 K": 0.659, "300 K": 0.716, "400 K": 0.799, "500 K": 0.855, "600 K": 0.894}}, "dielectric_response": {"method": "Perturbation theory in r²SCAN+rVV10 by our DFT code, on a shifted 2×2×2 mesh, with the ions' part from the harmonic modes at Γ. One soft mode can dominate that part in a cell.", "known_error": "These weren't themselves checked against measurements. In 356 oxide cells both constants were a median 2% above those of a method in VASP, whose static constant erred by about 25% against measured oxides. That one was 1.6 to 1.8 times too high for five of nine films with much La or Zr, and only 0.4 to 0.6 of the four highest measured constants, those of Nb₂O₅, SrTa₂O₆, LaLuO₃ and a bismuth borate.", "electronic_dielectric_constant": 2.22, "static_dielectric_constant": 4.3, "mean_born_charges_e": {"Al": 2.56, "B": 2.2, "Ca": 2.29, "O": -1.58, "Si": 3.24}}, "run_times": ["r²SCAN+rVV10 relaxation, perturbation theory with a field and Allen–Feldman sums in our DFT code (101 atoms): 449 s on 16 vCPUs (AMD EPYC)."]}